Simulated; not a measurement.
{"formula": "BiOI", "space_group": "P4/nmm", "property": "the optical frequencies, with the atoms that move in each", "method": {"name": "lattice dynamics at Γ, starting from the crystal as relaxed in optB86b-vdW", "program": "VASP 6.6.1", "run_in": "optB86b-vdW", "as_run": ["VASP calculated the vibrations at Γ from displacements in optB86b-vdW, for the relaxed crystal."], "in_general": "The harmonic frequencies at the zone centre of the primitive cell are calculated in the ground state's own method and magnetic order, for a metal or an insulator. They leave out the longitudinal shift, anharmonicity and the rest of the zone, so they can't show that a crystal is stable. Against 15 or more crystals' measurements, r²SCAN's and HSE06's highest frequency was typically 2 or 3% off, more if soft. Our DFT code gives the force constants, or VASP the forces on displaced atoms, from which our own scripts take them. The scripts impose the crystal's symmetry and the acoustic sum rule, and find the modes."}, "notes": ["VASP calculated the vibrations at Γ from displacements in optB86b-vdW, for the relaxed crystal."], "values": {"lowest_optical_vibration_at_Γ_in_cm⁻¹": 51, "highest_vibration_at_Γ_without_the_longitudinal_shift_in_cm⁻¹": 427}, "structure": {"origin_choice": 2, "cell": {"a": 4.01, "c": 9.212}, "sites": [["Bi", "2c", 0.25, 0.25, 0.1338], ["O", "2a", 0.75, 0.25, 0], ["I", "2c", 0.25, 0.25, 0.6666]], "relaxed_in": "optB86b-vdW", "starting_structure": "a measured one from the Crystallography Open Database"}, "notes_on_the_results": {"notes": ["Optical vibrations at Γ in cm⁻¹, each with the element that has the largest share of its kinetic energy: 51 (×2, 62% I), 61 (×2, 99% I), 65 (×2, 99% Bi), 87 (92% I), 93 (64% I), 149 (92% Bi), 248 (×2, 95% O), 351 (100% O), 394 (×2, 100% O), 427 (95% O). In a polar crystal these are the transverse frequencies.", "Each element's frequency in cm⁻¹, if one of its atoms moved in every primitive cell, all in step, with the other atoms held, as a root mean square over sites and directions: Bi 89, O 347 and I 68. The root mean square of all the frequencies at Γ, with the three acoustic ones as zero, is 211 cm⁻¹."]}, "run_times": {"this_calculation": ["VASP, optB86b-vdW forces in one displaced cell for Γ phonons, 8 runs (6 atoms, 100 k-points): 26 to 86 s each on 16 vCPUs, summing to 7.2 min."]}}